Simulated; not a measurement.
{"formula": "RbTl3Np2Se6", "space_group": "C2/m", "property": "altermagnetism and spin splitting", "method": {"name": "r²SCAN+rVV10", "program": "dft", "known_error": "Its classing of a given order agreed with a second analysis for all 137 antiferromagnets in our tests, so it is as sure as the calculated order and structure."}, "notes": ["These values belong to the calculated collinear order, which may well not be the real one, and another order would have others.", "The values leave out spin–orbit coupling.", "The remaining notes are on the crystal's structure and ground state.", "A partly filled 5f shell has several states in r²SCAN, and a calculation can end in one that is up to 0.1 eV per atom above the lowest, with another gap and another ranking of the magnetic orders.", "The moments on neptunium are the spins alone, without the orbital moment, which opposes the spin and is usually as large or larger. The real moments on neptunium, and their order, may be quite different, or they may vanish.", "r²SCAN puts the filled 5f levels of neptunium too high and the empty ones too low, so the real gap may be much wider than r²SCAN's.", "With spin–orbit coupling a gap in r²SCAN+rVV10 is usually too narrow, so it needn't be nearer the real one than the gap without.", "r²SCAN+rVV10 can choose the wrong magnetic order, or give one to a crystal that really has none."], "caution": "The crystal's structure or ground state is in some doubt; see the notes after the results.", "structure": {"cell": {"a": 19.61, "b": 4.278, "c": 9.118, "beta": 102.88}, "sites": [["Rb", "2a", 0, 0, 0], ["Tl", "2c", 0, 0, 0.5], ["Tl", "4i", 0.3435, 0, 0.1685], ["Np", "4i", 0.3257, 0, 0.6653], ["Se", "4i", 0.176, 0, 0.557], ["Se", "4i", 0.1834, 0, 0.1298], ["Se", "4i", 0.4643, 0, 0.7205]], "relaxed_in": "r²SCAN+rVV10", "starting_structure": "a calculated one from the Alexandria database"}, "values": {"is_altermagnet": false, "largest_spin_moment_within_a_sphere_μB": 3.05}, "ground_state": {"method": "r²SCAN+rVV10", "program": "dft", "energy_above_hull_meV_per_atom": 49, "magnetic_order": "antiferromagnetic"}, "notes_on_the_results": {"notes": ["In the calculated order, spins are parallel out to 4.28 Å, and opposed in all of the Np–Np pairs at 4.30 Å. The real crystal's pattern can be another.", "It isn't an altermagnet, since a translation takes one spin's atoms to the other's, which makes the two spins' bands the same at every k-point. None of the orders that were searched is one.", "The remaining notes are on the crystal's structure and ground state.", "The ground state's band edges weren't searched for again with spin–orbit coupling, so its gap with that may be too wide."]}}